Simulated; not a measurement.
{"formula": "Hf2Au", "space_group": "I4/mmm", "property": "formation and cohesive energy", "units": {"formation energy": "eV per atom", "cohesive energy": "eV per atom"}, "notes": ["The measured volume is a single paper's, mostly at room temperature, and other papers' can differ from it by 1 or 2%.", "These energies are for 0 K, without zero-point motion, and without spin–orbit coupling unless their method names it.", "The starting structure is a measured one from the Crystallography Open Database, with 3 atoms in the primitive cell.", "A method without structure_from relaxed the crystal itself. Its time sums all of its runs on this crystal, with any search of magnetic orders. A method with structure_from starts from that ground state, whose runs its time leaves out, and so does one with relaxed_again_from, which then relaxes the crystal by its own method. Runs on elements and free atoms, which many crystals share, are mostly left out too. Machines differ, so like runs' times can differ severalfold. K-points are counted before symmetry."], "notes_on_several_methods": [{"methods": ["r²SCAN in our DFT code", "r²SCAN in VASP 6.6.1", "r²SCAN+rVV10", "r²SCAN+rVV10, corrected for spin–orbit coupling", "r²SCAN, corrected for spin–orbit coupling"], "note": "In tests, the formation energies of hafnium's oxides and nitrides differed by up to 0.07 eV per atom between programs that used the same functional."}], "calculated": {"learned potentials": [{"method": "MACE-MPA-0 (a learned potential that was trained on PBE), at its own relaxed structure and not DFT's", "program": "UPET 0.3.1; MACE 0.3.16; ASE 3.30", "values": {"formation energy": -0.432}, "vCPU_hours": 0.21, "longest_run": "The learned potentials MACE-MPA-0, PET-MAD, PET-OMat and PET-OMATPES, relaxation in each (2 atoms): 31 s on 4 vCPUs (AMD EPYC)", "time_is_shared_with": ["PET-MAD", "PET-OMATPES", "PET-OMat"]}, {"method": "PET-MAD (a learned potential that was trained on r²SCAN), at its own relaxed structure and not DFT's", "program": "UPET 0.3.1; MACE 0.3.16; ASE 3.30", "values": {"formation energy": -0.448}, "vCPU_hours": 0.21, "longest_run": "The learned potentials MACE-MPA-0, PET-MAD, PET-OMat and PET-OMATPES, relaxation in each (2 atoms): 31 s on 4 vCPUs (AMD EPYC)", "time_is_shared_with": ["PET-OMATPES", "PET-OMat", "MACE-MPA-0"]}, {"method": "PET-OMat (a learned potential that was trained on PBE), at its own relaxed structure and not DFT's", "program": "UPET 0.3.1; MACE 0.3.16; ASE 3.30", "values": {"formation energy": -0.45}, "vCPU_hours": 0.21, "longest_run": "The learned potentials MACE-MPA-0, PET-MAD, PET-OMat and PET-OMATPES, relaxation in each (2 atoms): 31 s on 4 vCPUs (AMD EPYC)", "time_is_shared_with": ["PET-MAD", "PET-OMATPES", "MACE-MPA-0"]}, {"method": "PET-OMATPES (a learned potential that was trained on r²SCAN), at its own relaxed structure and not DFT's", "program": "UPET 0.3.1; MACE 0.3.16; ASE 3.30", "values": {"formation energy": -0.469}, "vCPU_hours": 0.21, "longest_run": "The learned potentials MACE-MPA-0, PET-MAD, PET-OMat and PET-OMATPES, relaxation in each (2 atoms): 31 s on 4 vCPUs (AMD EPYC)", "time_is_shared_with": ["PET-MAD", "PET-OMat", "MACE-MPA-0"]}], "the local density approximation": [{"method": "LDA", "program": "our DFT code", "notes": ["Its PAW files were made for PBE, and in tests two programs' LDA formation energies typically differed by 0.01 eV per atom, and by 0.02 in oxides."], "values": {"formation energy": -0.457}, "volume_above_measured_percent": -4.6, "vCPU_hours": 0.057, "longest_run": "Our DFT code, LDA relaxation (3 atoms, 3,888 k-points, 4 steps): 14 s on 4 vCPUs (AMD EPYC)"}], "GGAs": [{"method": "AM05", "program": "VASP 6.6.1", "values": {"formation energy": -0.443}, "volume_above_measured_percent": -2.2}, {"method": "BLYP", "program": "our DFT code", "values": {"formation energy": -0.452}, "volume_above_measured_percent": 6.3, "vCPU_hours": 0.058, "longest_run": "Our DFT code, BLYP relaxation (3 atoms, 3,200 k-points, 3 steps): 13 s on 4 vCPUs (AMD EPYC)"}, {"method": "PBE", "program": "VASP 6.6.1", "values": {"formation energy": -0.441}, "volume_above_measured_percent": 2.0}, {"method": "PBE", "program": "our DFT code", "values": {"formation energy": -0.438}, "volume_above_measured_percent": 2.3, "vCPU_hours": 0.056, "longest_run": "Our DFT code, PBE relaxation (3 atoms, 3,200 k-points, 4 steps): 15 s on 4 vCPUs (AMD EPYC)"}, {"method": "PBEsol", "program": "our DFT code", "values": {"formation energy": -0.449}, "volume_above_measured_percent": -1.8, "vCPU_hours": 0.054, "longest_run": "Our DFT code, PBEsol relaxation (3 atoms, 3,888 k-points, 4 steps): 14 s on 4 vCPUs (AMD EPYC)"}, {"method": "PBEsol", "program": "VASP 6.6.1", "values": {"formation energy": -0.454}, "volume_above_measured_percent": -2.0}, {"method": "revPBE", "program": "our DFT code", "values": {"formation energy": -0.432}, "volume_above_measured_percent": 4.0, "vCPU_hours": 0.051, "longest_run": "Our DFT code, revPBE relaxation (3 atoms, 3,200 k-points, 3 steps): 12 s on 4 vCPUs (AMD EPYC)"}, {"method": "RPBE", "program": "our DFT code", "values": {"formation energy": -0.429}, "volume_above_measured_percent": 4.7, "vCPU_hours": 0.054, "longest_run": "Our DFT code, RPBE relaxation (3 atoms, 3,200 k-points, 4 steps): 13 s on 4 vCPUs (AMD EPYC)"}], "GGAs with dispersion forces": [{"method": "BEEF-vdW", "program": "VASP 6.6.1", "values": {"formation energy": -0.397}, "volume_above_measured_percent": 2.8}, {"method": "optB86b-vdW", "program": "VASP 6.6.1", "values": {"formation energy": -0.455}, "volume_above_measured_percent": -0.6}, {"method": "optB88-vdW", "program": "VASP 6.6.1", "values": {"formation energy": -0.46}, "volume_above_measured_percent": 0.9}, {"method": "PBE+D3", "program": "our DFT code", "values": {"formation energy": -0.439}, "volume_above_measured_percent": -0.8, "vCPU_hours": 0.059, "longest_run": "Our DFT code, PBE+D3 relaxation (3 atoms, 3,888 k-points, 5 steps): 18 s on 4 vCPUs (AMD EPYC)"}, {"method": "rev-vdW-DF2", "program": "VASP 6.6.1", "values": {"formation energy": -0.455}, "volume_above_measured_percent": -0.3}, {"method": "revPBE+D3", "program": "our DFT code", "values": {"formation energy": -0.431}, "volume_above_measured_percent": -1.7, "vCPU_hours": 0.06, "longest_run": "Our DFT code, revPBE+D3 relaxation (3 atoms, 3,888 k-points, 5 steps): 18 s on 4 vCPUs (AMD EPYC)"}, {"method": "rVV10", "program": "VASP 6.6.1", "values": {"formation energy": -0.425}, "volume_above_measured_percent": 3.6}, {"method": "vdW-DF-cx", "program": "VASP 6.6.1", "values": {"formation energy": -0.457}, "volume_above_measured_percent": -1.8}, {"method": "vdW-DF2", "program": "VASP 6.6.1", "values": {"formation energy": -0.416}, "volume_above_measured_percent": 8.6}, {"method": "vdW-DF3-opt2", "program": "VASP 6.6.1", "values": {"formation energy": -0.456}, "volume_above_measured_percent": -0.7}, {"method": "BEEF-vdW, with its ensemble's spread", "program": "VASP 6.6.1", "relaxed_again_from": "r²SCAN", "uncertainty_of_the_calculation": {"formation energy": 0.1}, "values": {"formation energy": -0.397}}], "meta-GGAs": [{"method": "LAK", "program": "VASP 6.6.1", "values": {"formation energy": -0.396}, "volume_above_measured_percent": 4.4}, {"method": "MS2", "program": "VASP 6.6.1", "values": {"formation energy": -0.457}, "volume_above_measured_percent": -2.3}, {"method": "OFR2", "program": "VASP 6.6.1", "notes": ["In our tests this functional took one or more elements, which it isn't run on, to energies that seem too low by over 0.1 eV per atom. A compound could do the same."], "values": {"formation energy": -0.444}, "volume_above_measured_percent": -1.5}, {"method": "revTPSS", "program": "VASP 6.6.1", "notes": ["In our tests this functional took one or more elements, which it isn't run on, to energies that seem too low by over 0.1 eV per atom. A compound could do the same."], "values": {"formation energy": -0.43}, "volume_above_measured_percent": -1.7}, {"method": "r²SCAN", "program": "our DFT code", "values": {"formation energy": -0.461, "cohesive energy": 5.84}, "volume_above_measured_percent": 0.5, "vCPU_hours": 0.1, "longest_run": "Our DFT code, r²SCAN single point with density of states (3 atoms, 3,087 k-points): 13 s on 4 vCPUs (AMD EPYC)"}, {"method": "r²SCAN", "program": "VASP 6.6.1", "values": {"formation energy": -0.466, "cohesive energy": 5.88}, "volume_above_measured_percent": 0.0}, {"method": "r²SCAN", "program": "ABINIT 10.8.3", "values": {"formation energy": -0.473}, "volume_above_measured_percent": 0.3}, {"method": "r²SCAN+D3", "program": "our DFT code", "values": {"formation energy": -0.463}, "volume_above_measured_percent": -0.9, "vCPU_hours": 0.073, "longest_run": "Our DFT code, r²SCAN+D3 single point with band energies (3 atoms, 800 k-points, bands at 278 k-points): 10 s on 4 vCPUs (AMD EPYC)"}, {"method": "r²SCAN+D4", "program": "our DFT code", "values": {"formation energy": -0.451}, "volume_above_measured_percent": 0.0, "vCPU_hours": 0.092, "longest_run": "Our DFT code, r²SCAN+D4 relaxation (3 atoms, 3,456 k-points, 4 steps): 10 s on 16 vCPUs (Intel Xeon)"}, {"method": "r²SCAN+rVV10", "program": "our DFT code", "values": {"formation energy": -0.464, "cohesive energy": 6.19}, "volume_above_measured_percent": -0.7, "vCPU_hours": 0.098, "longest_run": "Our DFT code, r²SCAN+rVV10 single point with density of states (3 atoms, 3,087 k-points): 12 s on 4 vCPUs (AMD EPYC)"}, {"method": "r²SCAN-L", "program": "VASP 6.6.1", "notes": ["In our tests this functional took one or more elements, which it isn't run on, to energies that seem too low by over 0.1 eV per atom. A compound could do the same."], "values": {"formation energy": -0.398}, "volume_above_measured_percent": 1.6}, {"method": "SCAN", "program": "VASP 6.6.1", "values": {"formation energy": -0.566}, "volume_above_measured_percent": -2.6}, {"method": "r²SCAN+rVV10, corrected for spin–orbit coupling", "program": "our DFT code", "structure_from": "r²SCAN+rVV10", "spin_orbit_shift_from": {"formation energy": "r²SCAN+rVV10+SOC in our DFT code", "cohesive energy": "r²SCAN+rVV10+SOC in our DFT code"}, "values": {"formation energy": -0.48}, "vCPU_hours": 0.076, "longest_run": "Our DFT code, r²SCAN+rVV10+SOC single point with density of states (3 atoms, 3,087 k-points): 17 s on 16 vCPUs (Intel Xeon)"}, {"method": "r²SCAN, corrected for spin–orbit coupling", "program": "our DFT code", "structure_from": "r²SCAN", "spin_orbit_shift_from": {"formation energy": "r²SCAN+SOC in our DFT code", "cohesive energy": "r²SCAN+SOC in our DFT code"}, "values": {"formation energy": -0.478}, "vCPU_hours": 0.2, "longest_run": "Our DFT code, r²SCAN+SOC single point with density of states (3 atoms, 3,087 k-points): 46 s on 16 vCPUs (Intel Xeon)"}], "hybrid functionals": [{"method": "B3LYP", "program": "our DFT code", "values": {"formation energy": -0.469}, "volume_above_measured_percent": 4.7, "vCPU_hours": 67, "longest_run": "Our DFT code, B3LYP relaxation (3 atoms, 512 k-points, 5 steps): 4.2 h on 16 vCPUs (Intel Xeon)"}, {"method": "HSE06", "program": "our DFT code", "values": {"formation energy": -0.453}, "volume_above_measured_percent": 1.6, "vCPU_hours": 29, "longest_run": "Our DFT code, HSE06 relaxation (3 atoms, 512 k-points, 4 steps): 1.8 h on 16 vCPUs (AMD EPYC)"}, {"method": "HSE06", "program": "VASP 6.6.1", "values": {"formation energy": -0.454}, "volume_above_measured_percent": 0.6}, {"method": "HSE06+D3", "program": "our DFT code", "values": {"formation energy": -0.468}, "volume_above_measured_percent": -2.9, "vCPU_hours": 96, "longest_run": "Our DFT code, HSE06+D3 relaxation (3 atoms, 512 k-points, 5 steps): 6.0 h on 16 vCPUs (Intel Xeon)"}, {"method": "HSEsol", "program": "our DFT code", "values": {"formation energy": -0.464}, "volume_above_measured_percent": -1.1, "vCPU_hours": 1.2, "longest_run": "Our DFT code, HSEsol relaxation (3 atoms, 512 k-points, 5 steps): 4.2 min on 16 vCPUs (Intel Xeon)"}, {"method": "PBE0", "program": "our DFT code", "values": {"formation energy": -0.452}, "volume_above_measured_percent": 1.6, "vCPU_hours": 81, "longest_run": "Our DFT code, PBE0 relaxation (3 atoms, 512 k-points, 5 steps): 5.1 h on 16 vCPUs (Intel Xeon)"}, {"method": "r²SCAN0", "program": "our DFT code", "values": {"formation energy": -0.478}, "volume_above_measured_percent": 0.7, "vCPU_hours": 32, "longest_run": "Our DFT code, r²SCAN0 relaxation (3 atoms, 512 k-points, 4 steps): 2.0 h on 16 vCPUs (AMD EPYC)"}, {"method": "r²SCANh", "program": "our DFT code", "values": {"formation energy": -0.47}, "volume_above_measured_percent": 0.6, "vCPU_hours": 16, "longest_run": "Our DFT code, r²SCANh relaxation (3 atoms, 512 k-points, 4 steps): 61 min on 16 vCPUs (Intel Xeon)"}, {"method": "HSE06, corrected for spin–orbit coupling", "program": "our DFT code", "structure_from": "HSE06", "spin_orbit_shift_from": {"formation energy": "r²SCAN+SOC in our DFT code"}, "values": {"formation energy": -0.469}, "vCPU_hours": 0.11, "longest_run": "Our DFT code, r²SCAN+SOC single point with density of states (3 atoms, 3,087 k-points): 24 s on 16 vCPUs (Intel Xeon)"}], "the RPA": [{"method": "RPA", "program": "VASP 6.6.1", "structure_from": "r²SCAN", "uncertainty_of_the_calculation": {"formation energy": 0.03, "cohesive energy": 0.18}, "notes": ["The RPA's orbitals, r²SCAN's and not PBEsol's, were chosen here partly because they matched measured energies and volumes slightly better, in tests that may have included this crystal."], "values": {"formation energy": -0.43, "cohesive energy": 5.75}}]}, "without_a_value": [{"methods": ["AFQMC on cohesion, on r²SCAN in our DFT code"], "why": "Our set-up doesn't run it: AFQMC isn't set up for Hf, for want of an atomic dataset with which its Hartree–Fock and RPA parts are known to be sound."}, {"methods": ["diffusion Monte Carlo on cohesion, on r²SCAN in our DFT code"], "why": "Our set-up doesn't run it: This tool has no energy for a free atom of Hf."}]}